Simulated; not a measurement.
{"conductor": "Ag (fcc)", "boundary": "Σ5 (310)[001] symmetric tilt boundary", "disorientation_deg": 36.9, "series": ["The resistance of grain boundaries in Ag (fcc): symmetric tilt about [001]", "The resistance of grain boundaries in Ag (fcc): the misorientation of the (310) twin, on other planes through [001]", "The resistance of the Σ5 (310)[001] symmetric tilt boundary in cubic conductors"], "method": "Landauer transmission at zero bias between two semi-infinite perfect crystals, from plane-wave PAW DFT in our DFT code, in r²SCAN, PBEsol and LAK (the meta-GGA of Lebeda, Aschebrock and Kümmel), all on one structure. The junction's potential comes from a slab of 76 atoms, with about 15 Å or more of each crystal, k-points that span 38 Å or more, a Gaussian smearing of 0.1 eV and no search for lower electronic states. Each crystal's potential comes from a bulk run of its own. The plane waves fade out smoothly around 420 eV in r²SCAN, 330 eV in PBEsol and 570 eV in LAK. The conductance per area, G, is averaged over the electrons' energies at 300 K, with the atoms at rest, and is summed over 1,378 inequivalent k-points in r²SCAN, which the program refined. With G₁ and G₂ the perfect crystals' ballistic conductances, the specific resistance is 1/G − (1/G₁ + 1/G₂)/2, a formula that takes the arriving electrons' directions to be randomised. 1 fΩ m² is 10⁻¹⁵ Ω m². In r²SCAN, PBEsol and LAK we left out the program's second self-consistent run, at 300 K and on refined k-points.", "structure_found_by": "The clean boundary is flat, ordered and at 0 K. 2,665 trials on interatomic potentials, ranked by the learned potential PET-MAD, proposed its forms. r²SCAN relaxed the best in a periodic bicrystal, whose boundaries are about 13 Å apart, and this is the lowest that ended soundly, or the simplest that ties with it. It was then set between two perfect crystals at r²SCAN's lattice, which were held at the offset of that bicrystal's grains, and r²SCAN relaxed the 20 Å between them again, in a slab with about 7 Å or more of each.", "tests": "On 15 ordered grain boundaries in 11 conductors, 25 Å of each crystal in the slab changed the resistance by at most 0.5%. Relaxing a region about 10 Å thicker around each of those boundaries changed its resistance by at most 2%. As a second code, SIESTA with TBtrans repeated 200 of our smaller ordered boundaries in PBEsol, on the same structures and by the same formula. Of those, 95 had a guest, and 183 were drawn at random. It gave no result on 2 more. Our DFT code's whole resistance differed from SIESTA's by a median 1.3%, and by at most 20%.", "lab_check": "This method missed its lab check. As a share of what measured polycrystals show for each boundary crossed, which is itself uncertain by up to twofold, the median resistance of clean coincidence boundaries was about 90% in Al, 20% in Cu and 20% in Ni. Against less certain measurements it was about 50% in Au and 80% in Mo. Aluminium's coherent twin resisted 9 times as much as in its one measurement, in each of two programs. Earlier studies by this method missed too, as real boundaries in bulk metals resisted more than the calculated ones.", "results": {"r²SCAN": {"specific_resistance_fOhm_m2": 0.148, "conductance_per_fOhm_m2": 0.7782, "perfect_crystal's_ballistic_conductance_per_fOhm_m2": 0.88, "percent_of_channels_reflected": 11.5, "program's_estimate_of_the_k_sum's_error_in_the_conductance_percent": 0.2}, "PBEsol": {"specific_resistance_fOhm_m2": 0.159, "conductance_per_fOhm_m2": 0.7699, "perfect_crystal's_ballistic_conductance_per_fOhm_m2": 0.877, "percent_of_channels_reflected": 12.3, "program's_estimate_of_the_k_sum's_error_in_the_conductance_percent": 0.2}, "LAK": {"specific_resistance_fOhm_m2": 0.142, "conductance_per_fOhm_m2": 0.7812, "perfect_crystal's_ballistic_conductance_per_fOhm_m2": 0.878, "percent_of_channels_reflected": 11.1, "program's_estimate_of_the_k_sum's_error_in_the_conductance_percent": 0.2}}, "range_across_methods_as_percent_of_their_mean": 11.8, "resistivity_that_one_such_boundary_across_a_line_every_10_nm_would_add_uOhm_cm": {"r²SCAN": 1.48, "PBEsol": 1.59, "LAK": 1.42}, "copper_calculated_likewise": {"boundary": "Σ5 (310)[001] symmetric tilt boundary", "specific_resistance_fOhm_m2": {"r²SCAN": 0.153, "PBEsol": 0.152, "LAK": 0.157}, "this_boundary's_over_that": {"r²SCAN": 0.97, "PBEsol": 1.0, "LAK": 0.9}}, "the_boundary": {"about": "In r²SCAN, for the clean boundary in the periodic bicrystal. A bond joins atoms within 3.5 Å. An atom is disturbed if its neighbours lie, as a root mean square, over a tenth of the shortest bond from their places in either grain.", "lattice_constants_A": [4.105, 4.105, 4.105], "energy_J_m2": 0.552, "excess_volume_A3_per_A2": 0.39, "repeat's_area_A2": 26.6, "the_boundary's_plane_is": "a mirror", "disturbed_atoms_per_nm2": 22.5, "net_bonds_missing_per_nm2": 11.3, "shortest_distances_A": {"bicrystal": {"Ag–Ag": 2.65}, "bulk": {"Ag–Ag": 2.9}}}, "its_electrons": {"method": "r²SCAN", "percent_reflected_at_0.15_eV_below_the_Fermi_level_at_it_and_0.15_eV_above": [11, 12, 12], "least_and_most_Bader_charge_e": {"between_the_crystals": {"Ag": [-0.05, 0.06]}, "in_the_lower_crystal": {"Ag": 0.0}}}, "structure": {"repeat_in_the_plane_A": [[4.105, 0.0, 0.0], [0.0, 6.4907, 0.0]], "lower_crystal": {"fills_the_heights_below_A": 3.442, "vectors_A": [[-4.105, 0.0, 0.0], [0.0, -6.4907, 0.0], [2.0525, -1.9472, 0.6491]], "atoms_A": [["Ag", 1.026, 4.219, 6.363]]}, "atoms_between_A": [["Ag", 1.026, 5.517, 3.77], ["Ag", 3.079, 3.57, 4.413], ["Ag", 1.026, 1.623, 5.06], ["Ag", 3.079, 6.164, 5.718], ["Ag", 1.026, 4.219, 6.363], ["Ag", 3.079, 2.274, 7.003], ["Ag", 1.026, 0.323, 7.654], ["Ag", 3.079, 4.863, 8.323], ["Ag", 1.026, 2.917, 8.961], ["Ag", 3.079, 0.994, 9.588], ["Ag", 1.026, 5.484, 10.251], ["Ag", 3.079, 3.576, 10.947], ["Ag", 1.026, 1.631, 11.572], ["Ag", 3.079, 6.134, 12.052], ["Ag", 3.079, 2.231, 13.375], ["Ag", 1.026, 4.345, 13.375], ["Ag", 3.079, 6.134, 14.698], ["Ag", 1.026, 1.631, 15.178], ["Ag", 3.079, 3.576, 15.803], ["Ag", 1.026, 5.484, 16.499], ["Ag", 3.079, 0.994, 17.162], ["Ag", 1.026, 2.917, 17.788], ["Ag", 3.079, 4.863, 18.426], ["Ag", 1.026, 0.323, 19.095], ["Ag", 3.079, 2.274, 19.747], ["Ag", 1.026, 4.219, 20.386], ["Ag", 3.079, 6.164, 21.031], ["Ag", 1.026, 1.623, 21.69], ["Ag", 3.079, 3.57, 22.337], ["Ag", 1.026, 5.517, 22.979]], "upper_crystal": {"fills_the_heights_above_A": 23.307, "vectors_A": [[4.105, 0.0, 0.0], [0.0, 6.4907, 0.0], [-2.0525, 1.9472, 0.6491]], "atoms_A": [["Ag", 3.079, 2.272, 19.738]]}}, "run_times": ["r²SCAN relaxation between two leads, in our DFT code (52 atoms): 30 s on 32 vCPUs (Intel Xeon).", "r²SCAN transmission in our DFT code (76 atoms): 73 s on one H100.", "PBEsol transmission in our DFT code (76 atoms): 48 s on one H100.", "LAK transmission in our DFT code (76 atoms): 83 s on one H100."]}